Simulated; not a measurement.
{"formula": "Rb2PaPuSe4", "space_group": "P2/m", "property": "magnetic ground state among collinear orders", "method": {"name": "r²SCAN+rVV10", "program": "dft", "known_error": "On compounds of Ce, Yb and the actinides in our tests, it told rightly whether a magnet has a net moment or is an antiferromagnet in 29 of 41, and gave moments to 30 of 43 that have no magnetic order."}, "notes": ["The moments are spins alone, and a site's is that within a sphere whose radius is about 0.4 of its atom's shortest bond.", "A label such as Se1 counts that element's sites, in the structure's order.", "The values with spin–orbit coupling rest on a further run, with no atom moved and the spins started along c. All the others leave it out. A small change in an actinide's spin doesn't show that the coupling matters little.", "The polarisation is averaged over about 0.1 eV.", "Few compounds of Pa have been made, so a missing competing phase is likelier than usual.", "A partly filled 5f shell has several states in r²SCAN, and a calculation can end in one that is up to 0.1 eV per atom above the lowest, with another gap and another ranking of the magnetic orders.", "The moments on protactinium and plutonium are the spins alone, without the orbital moment, which opposes the spin and is usually as large or larger. The real moments on protactinium and plutonium, and their order, may be quite different, or they may vanish. With five 5f electrons plutonium's real moment is about 1 μB at most, and with six it is zero, so a larger spin here doesn't mean a larger real moment.", "r²SCAN+rVV10 can give a metal moments that are too large, or that the real one lacks, and can choose the wrong order."], "caution": "Some of these results are doubtful; see the notes after them.", "values": {"magnetic_order": "ferromagnetic", "kind_of_order_is_decided_in_this_method": false, "net_moment_μB_per_formula_unit": 7.0, "magnetisation_T": 0.32, "site_moments_μB": {"Pa": 1.24, "Pu": 5.12, "Se1": -0.04, "Se2": -0.05}, "spin_polarisation_at_fermi_level_percent": 100, "whole_band_gap_of_the_insulating_spin_eV": 2.8, "with_spin_orbit": {"sizes_of_spin_moments_μB": {"Pa": 1.15, "Pu": 4.89}, "net_spin_moment_μB_per_formula_unit": 6.76}, "without_it_on_the_same_k_points": {"sizes_of_spin_moments_μB": {"Pa": 1.24, "Pu": 5.12}, "net_spin_moment_μB_per_formula_unit": 7.0}, "list_of_orders": [{"order": "parallel spins", "energy_meV_per_magnetic_atom": 0}, {"order": "spins opposed in none of the Pa–Pa pairs at 4.27 Å, none of the Pa–Pu pairs at 4.29 Å and all of the Pa–Pa pairs at 8.31 Å", "energy_meV_per_magnetic_atom": 1.6}, {"order": "spins opposed in none of the Pa–Pa pairs at 4.27 Å, 1/4 of the Pa–Pu pairs at 4.29 Å and all of the Pa–Pa pairs at 8.31 Å", "energy_meV_per_magnetic_atom": 8.2}, {"order": "spins opposed in all of the Pa–Pa pairs at 4.27 Å, half of the Pa–Pu pairs at 4.29 Å and all of the Pa–Pa pairs at 8.31 Å", "energy_meV_per_magnetic_atom": 42}, {"order": "Pa opposed to Pu (spins opposed in none of the Pa–Pa pairs at 4.27 Å, all of the Pa–Pu pairs at 4.29 Å and none of the Pa–Pa pairs at 8.31 Å)", "energy_meV_per_magnetic_atom": 75}]}, "structure": {"cell": {"a": 7.432, "b": 4.275, "c": 8.312, "beta": 107.2}, "sites": [["Rb", "1a", 0, 0, 0], ["Rb", "1e", 0.5, 0.5, 0], ["Pa", "1f", 0, 0.5, 0.5], ["Pu", "1g", 0.5, 0, 0.5], ["Se", "2m", 0.2283, 0, 0.7021], ["Se", "2n", 0.2579, 0.5, 0.2971]], "relaxed_in": "r²SCAN+rVV10", "starting_structure": "a calculated one from the Alexandria database"}, "ground_state": {"method": "r²SCAN+rVV10", "program": "dft", "energy_above_hull_meV_per_atom": 8}, "notes_on_the_results": {"notes": ["By their coarse meshes of k-points, the list's energies can be several meV off.", "The magnetic order is undecided, since the lowest states are too close to rank with confidence. One of them has opposed spins and no net moment, and the values are for another.", "This is the lowest state found from 12 collinear starts. The list's distances and energies, per Pa or Pu atom, are from rougher runs with fewer k-points, on the structure relaxed from parallel spins. With the full k-points, and relaxed only where that promised a gain, the best other state lies 1.6 meV per Pa or Pu atom higher. The list leaves out further states, from +35 up.", "It is a half-metal, with its gap in the minority spin. r²SCAN puts the filled 5f levels of protactinium and plutonium too high and the empty ones too low, which can close a gap, and then makes its magnetic order and spin polarisation unreliable."]}}